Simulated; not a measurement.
{"formula": "Bi7Fe3Ti3O21", "space_group": "Cm", "property": "orbital make-up of the electronic states", "method": {"name": "r²SCAN+U (U = 2.5 eV on Fe and 1.4 eV on Ti), with Löwdin's projections of the states", "program": "our DFT code", "known_error": "In our tests on eleven compounds of Cr to Ni, VASP's U, which acts on other orbitals than our DFT code's, gave the d states 1 to 9 points more of the valence edge, in one made the lowest empty state another band's, and moved the d states' centre up by up to 0.4 eV and the anion's p down by up to 0.6 in the five where those were compared, while another choice of orbitals often changes a share by 10 to 60% of itself."}, "notes": ["Our DFT code projects the states on free atoms' orbitals, made orthogonal by Löwdin's method, and our own script averages over energy, so counts and shares are approximate.", "A shell's centre is the mean energy of the middle 80% of its filled states, over all its element's atoms, and its marks are the means around their 10% and 90% points. Its count includes its share of the bonds, so a formally empty shell has one too.", "What a shell has below the lowest energy that is counted, as in the 2s bands of N, O and F, is left out, so its count can be short.", "Energies are from the valence-band top, and states are counted down to −12 eV, or −17 for Bi 6s. A shell may have gaps between its marks, so its centre is a mean and needn't be a level. Weight in a distant band can pull a mark far out, and the centre too.", "The U lowers the filled states of the shell that it acts on and raises the empty ones, so these figures depend on its size.", "The shares of the highest filled and the lowest empty state are means over any states that are degenerate with them. Those within 0.3 eV can differ, since a flatter band nearby can outweigh that state.", "The rest of the states lies in shells that aren't named, such as most elements' outer s, or in no orbital, as between the atoms. Most metals' empty p shells aren't projected on, so their neighbours' counts and shares take in part of that weight.", "These states are calculated without spin–orbit coupling, which would split Bi 6p.", "The remaining notes are on the crystal's structure and ground state.", "In our tests on oxides, the gap in r²SCAN with a U missed measured ones by 0.5 eV on average, and was about as often too wide as too narrow.", "With spin–orbit coupling a gap in r²SCAN+U is usually too narrow, so it needn't be nearer the real one than the gap without.", "r²SCAN+U can choose the wrong magnetic order, or give one to a crystal that really has none."], "caution": "The crystal's structure or ground state is in some doubt; see the notes after the results.", "values": {"filled_shells": {"Bi 6s": {"electrons_per_atom": 1.7, "centre_eV": -8.73, "lower_mark_eV": -10.1, "upper_mark_eV": -1.9}, "Bi 6p": {"electrons_per_atom": 1.3, "centre_eV": -3.82, "lower_mark_eV": -5.5, "upper_mark_eV": -1.7}, "Fe 3d": {"electrons_per_atom": 5.7, "centre_eV": -5.64, "lower_mark_eV": -6.9, "upper_mark_eV": -1.6}, "Ti 3d": {"electrons_per_atom": 1.9, "centre_eV": -3.55, "lower_mark_eV": -5.2, "upper_mark_eV": -1.8}, "O 2p": {"electrons_per_atom": 5.0, "centre_eV": -2.87, "lower_mark_eV": -5.5, "upper_mark_eV": -1.1}}, "shares_within_0.3_eV_of_the_valence_band_top_percent": {"O 2p": 78, "Fe 3d": 18, "Bi 6p": 1, "the rest": 3}, "shares_within_0.3_eV_of_the_conduction_band_bottom_percent": {"Fe 3d": 78, "Ti 3d": 8, "O 2p": 6, "Bi 6p": 6, "the rest": 2}, "shares_of_the_highest_filled_state_percent": {"O 2p": 80, "Fe 3d": 18, "the rest": 2}, "shares_of_the_lowest_empty_state_percent": {"Fe 3d": 82, "Bi 6p": 9, "O 2p": 5, "Ti 3d": 1, "the rest": 3}}, "structure": {"cell": {"a": 5.707, "b": 5.55, "c": 28.331, "beta": 95.35}, "sites": [["Bi", "2a", 0, 0, 0], ["Bi", "2a", 0.0337, 0, 0.1657], ["Bi", "2a", 0.0862, 0, 0.3052], ["Bi", "2a", 0.1584, 0, 0.4589], ["Bi", "2a", 0.2425, 0, 0.6014], ["Bi", "2a", 0.3242, 0, 0.7426], ["Bi", "2a", 0.4475, 0, 0.9118], ["Fe", "2a", 0.4874, 0, 0.2409], ["Fe", "2a", 0.6211, 0, 0.5219], ["Fe", "2a", 0.7017, 0, 0.6639], ["Ti", "2a", 0.4377, 0, 0.0971], ["Ti", "2a", 0.5617, 0, 0.3809], ["Ti", "2a", 0.7888, 0, 0.8109], ["O", "2a", 0.3747, 0, 0.0341], ["O", "2a", 0.4124, 0, 0.1721], ["O", "2a", 0.4679, 0, 0.3127], ["O", "2a", 0.5329, 0, 0.4486], ["O", "2a", 0.6142, 0, 0.5907], ["O", "2a", 0.694, 0, 0.7328], ["O", "2a", 0.7925, 0, 0.8728], ["O", "4b", -0.0046, 0.2594, 0.7985], ["O", "4b", 0.1498, 0.2407, 0.1078], ["O", "4b", 0.1619, 0.2489, 0.9545], ["O", "4b", 0.1994, 0.2319, 0.2453], ["O", "4b", 0.2586, 0.2414, 0.3798], ["O", "4b", 0.3329, 0.235, 0.5157], ["O", "4b", 0.412, 0.2339, 0.658]], "relaxed_in": "r²SCAN+U (U = 2.5 eV on Fe and 1.4 eV on Ti)", "starting_structure": "a calculated one from the Materials Project"}, "ground_state": {"method": "r²SCAN+U", "program": "our DFT code", "energy_above_hull_meV_per_atom": 30, "magnetic_order": "antiferromagnetic"}, "notes_on_the_results": {"notes": ["The remaining notes are on the crystal's structure and ground state.", "The ground state's band edges weren't searched for again with spin–orbit coupling, so its gap with that may be too wide."]}, "run_times": {"this_property": ["Our DFT code, r²SCAN+U single point with density of states (68 atoms, 75 k-points, 300-point k-mesh for the density of states, spin-polarised): 51 min on 16 vCPUs (AMD EPYC)."]}}